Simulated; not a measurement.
{"formula": "Ba(BrO3)2", "space_group": "C2/c", "property": "Seebeck coefficient against doping and temperature", "of": {"carriers": "holes"}, "method": {"name": "Boltzmann equation at a constant relaxation time, on r²SCAN's bands with spin–orbit coupling", "program": "The DFT code and BoltzTraP2 26.3.1", "known_error": "In our only tests with gaps over 1 eV in r²SCAN, on three oxides and TiCoSb, whose gaps reach 2.2 eV, it fell short of all 14 measured coefficients, typically by a third."}, "notes": ["BoltzTraP2 interpolated the bands from 164 k-points that symmetry leaves distinct, and misses further points near the edges by about 1 meV.", "Each mass is that of one parabolic band with as many holes and the same conductivity or Seebeck coefficient.", "The values without an axis are for grains of all orientations side by side. In so low a symmetry the axes are the conductivity's principal ones, which are found anew at each doping and temperature.", "While one sign of carrier conducts, the coefficient depends on how the relaxation time changes with energy, and not on its length. The second set of values has scattering in proportion to the density of states, which in doped crystals missed measurements by more, nearly always falling short, and sometimes had the wrong sign.", "Doping only moves the Fermi level in the static crystal's bands, which is crude at 10²¹ per cm³. Phonon drag and polarons are left out, and whether the crystal can be so doped or so heated isn't calculated.", "The remaining notes are on the crystal's structure and ground state.", "The gap in r²SCAN is typically 20 to 30% too narrow, by our tests."], "caution": "Some of these results are doubtful; see the notes after them.", "values": {"net_doping_per_cm3": [1e+18, 1e+19, 1e+20, 1e+21], "seebeck_coefficient_microvolt_per_K": {"300 K": [776, 578, 380, 183], "600 K": [822, 623, 425, 225], "900 K": [850, 651, 453, 253]}, "seebeck_coefficient_with_scattering_by_density_of_states_microvolt_per_K": {"300 K": [744, 546, 348, 155], "600 K": [801, 603, 405, 206], "900 K": [834, 635, 437, 238]}, "seebeck_coefficient_by_axis_microvolt_per_K": {"best conducting": {"300 K": [781, 583, 385, 188], "600 K": [818, 620, 421, 220], "900 K": [838, 640, 441, 240]}, "second": {"300 K": [743, 545, 346, 175], "600 K": [853, 655, 457, 263], "900 K": [905, 707, 509, 313]}, "third": {"300 K": [766, 568, 370, 149], "600 K": [820, 621, 423, 229], "900 K": [873, 675, 477, 282]}}, "conductivity_over_relaxation_time_1e18_per_ohm_m_s": {"300 K": [0.0041, 0.041, 0.41, 3.8], "600 K": [0.0028, 0.028, 0.27, 2.6], "900 K": [0.0019, 0.019, 0.19, 1.8]}, "conductivity_over_relaxation_time_by_axis_1e18_per_ohm_m_s": {"best conducting": {"300 K": [0.01, 0.1, 0.99, 9.5], "600 K": [0.0067, 0.067, 0.67, 6.3], "900 K": [0.0045, 0.045, 0.45, 4.2]}, "second": {"300 K": [0.0012, 0.012, 0.12, 1.0], "600 K": [0.00082, 0.0082, 0.081, 0.78], "900 K": [0.00071, 0.0071, 0.071, 0.69]}, "third": {"300 K": [0.0012, 0.012, 0.11, 1.0], "600 K": [0.0007, 0.007, 0.07, 0.64], "900 K": [0.00052, 0.0052, 0.051, 0.49]}}, "fermi_level_below_the_valence_band_top_eV": {"300 K": [-0.18, -0.12, -0.06, 0.01], "600 K": [-0.41, -0.29, -0.17, -0.05], "900 K": [-0.66, -0.48, -0.3, -0.12]}, "conductivity_mass_in_electron_masses": {"300 K": [6.8, 6.8, 6.9, 7.3], "600 K": [10, 10, 10, 11], "900 K": [15, 15, 15, 16]}, "seebeck_mass_in_electron_masses": {"300 K": [8.9, 8.9, 8.9, 8.3], "600 K": [6.3, 6.3, 6.3, 5.9], "900 K": [5.2, 5.2, 5.2, 5.0]}, "highest_power_factor_over_relaxation_time_1e10_W_per_m_K2_s": {"300 K": 13, "600 K": 13, "900 K": 12}, "doping_at_that_power_factor_per_cm3": {"300 K": 1e+21, "600 K": 1e+21, "900 K": 1e+21}, "seebeck_coefficient_at_that_power_factor_microvolt_per_K": {"300 K": 183, "600 K": 225, "900 K": 253}, "gap_of_these_bands_eV": 4.87}, "structure": {"cell": {"a": 12.352, "b": 7.994, "c": 8.582, "beta": 129.47}, "sites": [["Ba", "4e", 0, 0.1473, 0.25], ["Br", "8f", 0.1908, 0.4864, 0.6863], ["O", "8f", 0.0975, 0.3397, 0.087], ["O", "8f", 0.1435, 0.052, 0.6505], ["O", "8f", 0.1894, 0.4055, 0.5059]], "relaxed_in": "r²SCAN", "starting_structure": "a measured one from the Crystallography Open Database"}, "ground_state": {"method": "r²SCAN", "program": "dft", "energy_above_hull_meV_per_atom": 119, "magnetic_order": "none"}, "notes_on_the_results": {"notes": ["The holes are so heavy that they may hop rather than move in bands, which the calculation assumes.", "The bands have a gap of 4.87 eV, against a gap of 4.88 eV without spin–orbit coupling.", "Within 0.3 eV of their top, the valence bands have maxima at a point near k = (0.33, 0, 0.03) (one valley), at the zone-boundary point k = (0.5, 0.5, 0) (one valley, 0.06 eV lower), at the zone-boundary point k = (1, 0, 0) (one valley, 0.06 eV lower), at a point near k = (0.47, 0, 0.18) (2 valleys, 0.14 eV lower) and further off at other points. Here k is in the reciprocal axes of the conventional cell. Valleys with a barrier of under 15 meV between them count as one.", "The highest power factor is sought among the dopings of 10¹⁷ to 10²¹ per cm³ that give the coefficient the carriers' own sign, and leave the Fermi level within 0.5 eV of the gap. At 300, 600 and 900 K it is still rising at one of those limits."]}, "run_times": {"this_property": ["r²SCAN+SOC single point with band energies, 2 runs (18 atoms, 3×3×3 k-mesh): 26 s (bands at 39 k-points) and 76 s (bands at 153 k-points) on 16 vCPUs (Intel Xeon).", "BoltzTraP2, band interpolation and Boltzmann transport (18 atoms, 23 bands, 164 irreducible k-points): 6 s on 4 vCPUs (AMD EPYC).", "BoltzTraP2, band interpolation and search for valleys (18 atoms, 23 bands, 164 irreducible k-points): 2 s on 4 vCPUs (AMD EPYC).", "Together these used 28 vCPU-minutes."]}}